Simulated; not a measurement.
{"formula": "Fr2Rb2OAt2", "space_group": "I4/mmm", "property": "refractive index and optical absorption", "method": {"name": "r²SCAN+rVV10 by independent particles, moved to HSE06's gap, without excitons, local fields, phonons or spin–orbit coupling", "program": "dft", "known_error": "In our tests on 54 crystals with direct gaps over 1.2 eV, it missed the refractive index measured below the gap by 3% on average, while Abbe numbers were about a quarter too high, and absorption near the edge was often only half the measured."}, "notes": ["If p, d or f levels of At form a band edge, spin–orbit coupling mixes them, which can brighten a weak or forbidden transition, though not one that parity forbids, and can shrink the spread between polarisations.", "The onsets share the error of HSE06's gap. In our tests on 150 semiconductors to which it gave 1 to 4 eV, HSE06 missed the measured gap by 0.3 eV on average, and was up to about 1 eV too narrow in ionic ones.", "The remaining notes are on the crystal's structure and ground state.", "Nearly all the compounds of At and Fr from which the hull is built are copies of like elements' compounds, so a missing competing phase is likelier than usual.", "Spin–orbit coupling, left out unless a result names it, is strong in At. In our r²SCAN tests it raised four astatides' formation energies by 0.2 eV per At atom, lowered KAtF₄'s by as much, and narrowed the astatides' gaps by up to 0.9 eV."], "caution": "The crystal's structure or ground state is in some doubt; see the notes after the results.", "structure": {"cell": {"a": 5.717, "c": 19.186}, "sites": [["Fr", "4e", 0, 0, 0.1469], ["Rb", "4c", 0, 0.5, 0], ["O", "2a", 0, 0, 0], ["At", "4e", 0, 0, 0.3649]], "relaxed_in": "r²SCAN+rVV10", "starting_structure": "a guess, made by putting other elements into another crystal's structure, with its cell estimated from like compounds, by learned potentials and a fit to DFT's volumes"}, "values": {"refractive_index_at_long_wavelengths": 1.82, "electronic_permittivity": 3.32, "refractive_index_at_589_nm": 1.9, "refractive_index_at_589_nm_by_polarisation": {"across c": 1.84, "along c": 2.02}, "birefringence_at_long_wavelengths": 0.098, "birefringence_at_589_nm": 0.177, "abbe_number": null, "onset_of_direct_absorption_at_1_per_μm_eV": 1.98, "onset_above_band_gap_eV": 0.19, "onset_of_direct_absorption_at_10_per_μm_eV": 4.33, "direct_absorption_at_589_nm_per_μm": 1.3, "efficiency_of_an_ideal_solar_cell_0.5_μm_thick_by_direct_absorption_percent": 18.2}, "ground_state": {"method": "r²SCAN+rVV10", "program": "dft", "energy_above_hull_meV_per_atom": 12, "magnetic_order": "none"}, "notes_on_the_results": {"notes": ["Every transition is moved up by 0.75 eV, which makes the least direct gap 1.78 eV, as in HSE06. That is also its band gap.", "The transition across r²SCAN+rVV10's least direct gap, at Γ, is weak: its Kane energy 2|p|²/m is 0.12 eV, as a mean over polarisations (0.18 across c and 0.00 along c). That is summed over the 2 transitions within about 0.03 eV of the lowest. The first transition at that point whose mean Kane energy is 1 eV or more lies 2.71 eV higher.", "Some polarisation reaches 1 per μm at 1.90 eV, and at 3.69 eV all of them do, a spread of 1.79 eV. By axis, it is first reached at 3.69 eV across c and 1.90 eV along c.", "Up to 9 eV, the mean ε₂, smoothed by 0.1 eV, has peaks of 0.55 at 3.8 eV, 4.3 at 6.4 eV and 4.7 at 7.2 eV.", "Light of 589 nm lies above the direct gap, so the index there is the real part of a complex one, which we haven't tested and which can change fast with the wavelength. The mean index doesn't rise from 656 nm to 486, where it is 1.92 and 1.90, so it has no Abbe number.", "Sunlight (AM1.5G) offers 20.1 mA/cm² above the band gap of 1.78 eV, of which a film 500 nm thick on a mirror, with no reflection at its front, absorbs 13.4. With only the radiative loss of a perfect absorber with that gap, a film's efficiency would be 18.2%.", "The remaining notes are on the crystal's structure and ground state.", "At its size, the gap in r²SCAN+rVV10 is typically 20 to 40% too narrow, by our tests, and can be under half the real one."]}, "run_times": {"this_property": ["HSE06 single point with band energies (7 atoms, 75 k-points, bands at 4 k-points): 31 s on 32 vCPUs (Intel Xeon).", "r²SCAN+rVV10 single point with independent-particle optics, 2 runs (7 atoms, 75 k-points): 28 s (1 k-point for the optics, 14 empty bands) and 2.0 min (52 empty bands, k·p interpolation between the k-points) on 4 vCPUs (Intel Xeon).", "Together these used 26 vCPU-minutes."]}}